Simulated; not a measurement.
{"formula": "Y2Zn5Ge", "space_group": "Cmcm", "property": "electric field gradients and quadrupole couplings", "method": {"name": "r²SCAN", "program": "dft", "known_error": "In our tests on 74 crystals, 83 quadrupole couplings of various elements lay typically 10% from the measured ones, and within 25% four times in five, though small ones can be far off."}, "notes": ["The gradients are for atoms at rest. Vzz is the tensor's principal value of largest size. A coupling is the size of eQVzz/h, for the isotope's tabulated quadrupole moment Q (Stone, IAEA, INDC(NDS)-0833, 2021). A site's number counts its element's sites in the structure's order."], "caution": "Some of these results are doubtful; see the notes after them.", "values": {"sites": {"Y1": {"Vzz_1e21_V_per_m2": -5.61, "asymmetry": 0.3}, "Y2": {"Vzz_1e21_V_per_m2": -2.45, "asymmetry": 0.45}, "Zn1": {"Vzz_1e21_V_per_m2": 3.38, "asymmetry": 0.11, "Vzz_axis": "along a", "isotope": "67Zn", "quadrupole_coupling_size_MHz": 9.97, "highest_NQR_line_MHz": 2.99}, "Zn2": {"Vzz_1e21_V_per_m2": -3.91, "asymmetry": 0.71, "Vzz_axis": "at 60° to its shortest bond (to Zn)", "isotope": "67Zn", "quadrupole_coupling_size_MHz": 11.5, "highest_NQR_line_MHz": 3.21}, "Zn3": {"Vzz_1e21_V_per_m2": 2.37, "asymmetry": 0.93, "Vzz_axis": "along b", "isotope": "67Zn", "quadrupole_coupling_size_MHz": 6.99, "highest_NQR_line_MHz": 1.87}, "Ge": {"Vzz_1e21_V_per_m2": -2.9, "asymmetry": 0.29, "isotope": "73Ge", "quadrupole_coupling_size_MHz": 13.8, "highest_NQR_line_MHz": 2.28}}}, "structure": {"cell": {"a": 4.248, "b": 15.769, "c": 8.74}, "sites": [["Y", "4a", 0, 0, 0], ["Y", "4c", 0, 0.1998, 0.25], ["Zn", "4c", 0, 0.3976, 0.25], ["Zn", "8f", 0, 0.187, 0.6072], ["Zn", "8f", 0, 0.3487, 0.5229], ["Ge", "4c", 0, 0.5535, 0.25]], "relaxed_in": "r²SCAN", "starting_structure": "a calculated one from the Alexandria database"}, "ground_state": {"method": "r²SCAN", "program": "dft", "energy_above_hull_meV_per_atom": 0, "magnetic_order": "none"}, "notes_on_the_results": {"notes": ["At Y1, Y2 and Ge, a coarser mesh of k-points may change the gradient by up to a quarter, or by 0.04 × 10²¹ V/m² where it is small.", "Where the asymmetry is near 1, Vzz's sign and axis say little."]}, "run_times": {"this_property": ["r²SCAN single point with electric field gradients, 2 runs (16 atoms): 19 s (288 k-points) and 26 s (640 k-points) on 16 vCPUs (AMD EPYC)."]}}